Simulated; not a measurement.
{"material": "amorphous SiO₂/largely crystalline HfO₂ with an oxide layer of 50% Dy and 50% Ga", "family": "dipole layers between amorphous silica and largely crystalline hafnia", "design": {"dopant": "Ga", "codopant": "Dy", "share": 50}, "added_cations_1e14_per_cm2": {"Dy": 3.63, "Ga": 3.63}, "method": "Learned potentials made this structure. NEP89 quenched the two films, and PET-MAD relaxed them, and then, with every mass set to 25 u, melted the middle of the stack at 5000 K, held it at 3200 K for 4.5 ps, cooled it to 1400 K in 9 ps and then to 100 K, and relaxed it. r²SCAN in our DFT code at 500 eV (PAW, Γ point, dipole correction) then relaxed it for up to 12 steps, towards 0.12 eV/Å. Atoms tagged 0 stayed where the potentials put them, and those tagged 2 moved as one body. The undoped stacks' and crystalline oxides' values were calculated beforehand in our DFT code, with the same PAW files. A threshold shift is the vacuum step of a blank, which is the same stack with a layer of HfO₂, less this stack's. The learned potential is poor for open 4f shells, so it melted Y in place of Dy, and only the DFT relaxation tells the two apart. There Dy is trivalent, with its 4f electrons held in the core, so their levels are left out of the gap.", "check_against_measurements": "This method missed its check: for six elements, differences between mean shifts were 0.32 V off, where 0.25 was allowed and predicting no change gives 0.44. That supports a large change's direction, and not its size. The other quantities are unchecked. Measured with Dy alone, in other stacks: about −0.25 V from a 1 nm cap, of which an unknown share reached the interface (Van Elshocht et al., Journal of Vacuum Science and Technology B 27, 209, 2009). No measured shift was compared for Ga.", "limits": "There is no silicon channel, gate metal or fixed charge, and the layer was put at the interface by hand. The potentials have no explicit long-range electrostatics. PET-MAD's energies favour large dipoles more than r²SCAN's do, so it probably exaggerates differences between layers. The slab's free faces can set its gap. The melt's height is fixed by an assumed volume for each oxide, which the added thickness mostly repeats.", "note": "This is one small glass. Its step scatters from glass to glass by 0.6 to 1.2 V, depending on the layer, so only the mean of many is a prediction. A state's shares are as our DFT code divides it among the atoms, and another division would give other shares.", "caution": "Some of these results are doubtful; see the notes after them.", "zero_of_the_shifts": "The blank only adds HfO₂ to HfO₂, which should shift nothing, yet its vacuum step lies 0.26 ± 0.05 V from that of the stack with no layer, for an unknown cause. So the zero of these shifts is unsure by about that much, and those from the blank were mostly more negative than the measured ones. This layer's mean shift is negative from the blank and positive from the stack with no layer, so the calculation doesn't show which way it moves a threshold.", "threshold_shift_of_all_cells_V": {"mean": -0.204, "standard_error": 0.069, "cells": 127, "mean_from_the_stack_with_no_layer": 0.061}, "r2SCAN": {"vacuum_step_hafnia_less_silica_eV": -1.764, "slab_gap_eV": 4.228, "highest_filled_state_shares": {"O": 0.95, "Si": 0.02, "Hf": 0.0, "Dy": 0.01, "Ga": 0.01}, "lowest_empty_state_shares": {"O": 0.4, "Si": 0.0, "Hf": 0.59, "Dy": 0.0, "Ga": 0.0}, "threshold_shift_V": 0.342, "largest_force_left_eV_per_angstrom": 0.103, "dopants": {"Dy": {"effective_coordination_number": 4.68, "oxygen_bond_angstrom": 2.226, "share_of_its_oxygens_on_Si": 0.45, "share_of_its_oxygens_on_Hf": 0.45}, "Ga": {"effective_coordination_number": 4.31, "oxygen_bond_angstrom": 1.875, "share_of_its_oxygens_on_Si": 0.33, "share_of_its_oxygens_on_Hf": 0.47}}, "Si_O_Si_bridges": 43, "oxygens_on_one_Si": 10, "O_O_bonds": 0}, "structure_from_the_learned_potentials": {"cell_angstrom": [10.5, 10.5, 29.0], "elements": "O O Si O O O O O O Si Si O Si Si Si O O O Si O O O Si O O O Si Si O O Si O O O Si O Si O O Si O O O O O Si O Si O Si Si O O Si Si Si O O O O O Si O O O O Si Si O O O O Hf Hf O Hf O O Hf O Hf O O Hf Hf O Hf O Hf O O O O O O Hf O O O O O Hf O Hf O O Hf Hf O O Hf O O O O O O O O O Hf O O O O Hf O O Hf Hf Hf O O Hf O Hf Hf O O O O O Hf O Dy Dy O Dy Ga O Ga O O O O O O Dy Ga Ga O O O O", "tags": "10000100011111010100010000011110100100011101110110011100100100010010101011121212111122212122221111112211112121212221212212112212111122222222112211111111111111111111", "positions_angstrom": [[5.039, 4.062, 10.406], [2.27, 1.735, 8.686], [4.449, 5.534, 6.488], [8.019, 7.15, 5.496], [8.524, 3.012, 6.72], [0.041, 5.127, 10.732], [5.318, 6.712, 5.748], [0.569, 9.319, 8.936], [6.514, 10.289, 7.986], [3.005, 0.782, 9.8], [0.492, 7.596, 12.789], [5.798, 8.895, 10.029], [1.743, 2.045, 11.995], [2.893, 7.627, 14.616], [6.81, 8.898, 8.804], [8.291, 1.596, 13.133], [5.598, 1.404, 6.123], [8.341, 9.024, 9.416], [6.651, 0.181, 6.388], [6.735, 7.722, 7.694], [9.37, 0.597, 8.14], [5.335, 10.031, 12.57], [8.494, 4.187, 7.833], [1.124, 5.967, 8.611], [9.398, 8.479, 7.187], [2.342, 7.92, 7.465], [1.857, 1.486, 7.098], [9.901, 3.672, 10.467], [4.411, 1.416, 10.29], [0.066, 6.153, 13.335], [7.576, 2.829, 12.439], [7.057, 4.287, 8.533], [5.678, 4.692, 15.084], [2.818, 5.676, 6.394], [5.484, 4.293, 8.878], [3.195, 6.384, 13.576], [4.62, 2.615, 6.621], [8.17, 0.663, 5.951], [8.886, 5.684, 7.417], [5.621, 8.738, 11.645], [9.716, 8.623, 12.892], [5.247, 5.478, 12.515], [1.88, 10.378, 6.866], [4.3, 7.768, 11.655], [0.556, 2.71, 11.099], [1.284, 6.086, 10.324], [4.791, 5.529, 8.084], [3.852, 6.292, 12.093], [6.949, 7.956, 12.119], [1.972, 9.331, 8.1], [1.638, 6.504, 7.145], [8.459, 3.358, 11.168], [2.102, 0.687, 11.161], [6.308, 5.307, 13.711], [9.27, 1.555, 6.816], [6.573, 7.714, 6.074], [0.98, 7.453, 11.212], [0.367, 1.914, 6.539], [4.869, 4.063, 5.889], [5.975, 2.462, 12.172], [4.868, 2.918, 8.222], [9.285, 6.987, 6.534], [3.149, 9.836, 9.092], [7.3, 6.471, 14.34], [9.59, 3.572, 8.861], [6.321, 9.27, 5.601], [4.659, 2.705, 11.241], [9.541, 9.507, 8.443], [3.232, 2.832, 12.108], [3.066, 2.214, 6.301], [2.79, 5.69, 10.958], [0.346, 6.641, 6.143], [4.572, 4.254, 19.386], [8.05, 4.234, 19.34], [9.788, 0.389, 19.764], [2.83, 0.684, 21.967], [7.961, 2.978, 17.513], [8.08, 9.776, 21.488], [4.51, 9.554, 19.406], [6.329, 7.371, 23.501], [9.919, 1.596, 17.922], [9.91, 3.686, 15.08], [1.188, 5.568, 17.939], [6.245, 1.656, 17.996], [9.83, 5.932, 21.978], [2.826, 4.558, 23.452], [8.083, 3.267, 23.074], [7.918, 5.694, 17.867], [4.581, 8.519, 23.072], [6.359, 0.443, 19.721], [1.081, 7.048, 21.686], [4.579, 1.803, 21.681], [4.58, 7.05, 21.683], [2.828, 9.808, 23.435], [7.558, 8.373, 17.482], [8.047, 9.544, 19.386], [4.584, 8.126, 17.882], [10.22, 1.223, 15.865], [9.759, 3.086, 19.429], [9.658, 8.343, 19.357], [9.828, 7.37, 23.501], [2.83, 5.931, 21.978], [4.497, 0.439, 17.944], [1.059, 4.182, 19.364], [6.173, 0.638, 15.982], [2.859, 1.916, 15.882], [6.329, 5.934, 21.975], [2.803, 1.632, 17.992], [9.834, 2.118, 23.495], [1.126, 0.371, 17.935], [8.08, 8.522, 23.073], [6.276, 5.648, 19.85], [8.085, 4.526, 21.495], [1.084, 1.802, 21.676], [1.076, 9.774, 21.488], [6.33, 3.111, 19.527], [6.332, 9.814, 23.444], [2.845, 3.108, 19.472], [4.586, 9.775, 21.489], [9.835, 4.56, 23.452], [1.032, 9.492, 19.37], [2.83, 2.114, 23.501], [9.825, 5.612, 19.75], [1.05, 2.893, 17.673], [4.576, 4.524, 21.496], [4.58, 3.267, 23.076], [4.563, 5.588, 17.808], [6.331, 4.561, 23.446], [2.817, 6.98, 18.126], [6.221, 6.995, 18.293], [10.016, 6.769, 17.994], [2.814, 0.4, 19.846], [8.079, 7.051, 21.684], [9.832, 0.683, 21.968], [6.33, 2.12, 23.497], [1.08, 8.518, 23.073], [6.33, 0.685, 21.969], [2.833, 7.368, 23.504], [9.83, 9.812, 23.443], [8.082, 1.802, 21.681], [6.339, 8.37, 19.748], [2.899, 5.663, 19.824], [1.083, 3.266, 23.074], [1.08, 4.522, 21.493], [9.741, 0.32, 13.93], [4.607, 0.255, 14.435], [9.77, 6.206, 16.078], [3.762, 4.374, 15.971], [8.036, 7.992, 13.531], [2.785, 6.763, 16.003], [1.06, 2.526, 15.287], [3.928, 8.838, 14.805], [1.556, 8.284, 13.868], [8.16, 9.403, 14.738], [7.46, 4.158, 13.406], [1.151, 1.652, 13.458], [2.791, 8.397, 19.625], [8.148, 4.571, 15.834], [0.377, 5.277, 14.879], [7.407, 9.81, 16.306], [1.877, 4.235, 14.983], [1.079, 8.089, 17.811], [4.634, 2.978, 17.627], [8.137, 0.365, 17.75]]}, "structure_after_r2SCAN": {"cell_angstrom": [10.5, 10.5, 29.0], "elements": "O O Si O O O O O O Si Si O Si Si Si O O O Si O O O Si O O O Si Si O O Si O O O Si O Si O O Si O O O O O Si O Si O Si Si O O Si Si Si O O O O O Si O O O O Si Si O O O O Hf Hf O Hf O O Hf O Hf O O Hf Hf O Hf O Hf O O O O O O Hf O O O O O Hf O Hf O O Hf Hf O O Hf O O O O O O O O O Hf O O O O Hf O O Hf Hf Hf O O Hf O Hf Hf O O O O O Hf O Dy Dy O Dy Ga O Ga O O O O O O Dy Ga Ga O O O O", "tags": "10000100011111010100010000011110100100011101110110011100100100010010101011121212111122212122221111112211112121212221212212112212111122222222112211111111111111111111", "positions_angstrom": [[5.002, 4.041, 10.388], [2.27, 1.735, 8.686], [4.449, 5.534, 6.488], [8.019, 7.15, 5.496], [8.524, 3.012, 6.72], [-0.035, 5.132, 10.705], [5.318, 6.712, 5.748], [0.569, 9.319, 8.936], [6.514, 10.289, 7.986], [2.992, 0.771, 9.781], [0.312, 7.518, 12.653], [5.748, 8.946, 9.988], [1.696, 2.0, 11.936], [2.64, 7.545, 14.496], [6.81, 8.898, 8.804], [8.232, 1.542, 13.027], [5.598, 1.404, 6.123], [8.338, 9.022, 9.42], [6.651, 0.181, 6.388], [6.735, 7.722, 7.694], [9.37, 0.597, 8.14], [4.841, 10.108, 12.448], [8.494, 4.187, 7.833], [1.124, 5.967, 8.611], [9.398, 8.479, 7.187], [2.342, 7.92, 7.465], [1.857, 1.486, 7.098], [9.871, 3.661, 10.455], [4.394, 1.401, 10.239], [-0.079, 6.073, 13.198], [7.517, 2.78, 12.356], [7.057, 4.287, 8.533], [5.489, 4.649, 14.887], [2.818, 5.676, 6.394], [5.484, 4.293, 8.878], [3.068, 6.364, 13.436], [4.62, 2.615, 6.621], [8.17, 0.663, 5.951], [8.886, 5.684, 7.417], [5.342, 8.845, 11.576], [9.512, 8.504, 12.672], [5.15, 5.546, 12.35], [1.88, 10.378, 6.866], [4.083, 7.786, 11.468], [0.546, 2.72, 11.055], [1.221, 6.052, 10.278], [4.791, 5.529, 8.084], [3.739, 6.316, 11.958], [6.628, 8.133, 12.2], [1.972, 9.331, 8.1], [1.638, 6.504, 7.145], [8.429, 3.339, 11.127], [2.053, 0.653, 11.103], [6.168, 5.29, 13.555], [9.27, 1.555, 6.816], [6.573, 7.714, 6.074], [0.916, 7.429, 11.126], [0.367, 1.914, 6.539], [4.869, 4.063, 5.889], [5.939, 2.406, 12.092], [4.868, 2.918, 8.222], [9.285, 6.987, 6.534], [3.149, 9.836, 9.092], [7.146, 6.423, 14.204], [9.59, 3.572, 8.861], [6.321, 9.27, 5.601], [4.62, 2.67, 11.2], [9.541, 9.507, 8.443], [3.193, 2.774, 12.082], [3.066, 2.214, 6.301], [2.707, 5.618, 10.876], [0.346, 6.641, 6.143], [4.226, 4.074, 19.103], [7.696, 4.077, 19.047], [9.419, 0.206, 19.482], [2.456, 0.478, 21.674], [7.604, 2.865, 17.238], [7.706, 9.57, 21.195], [4.149, 9.379, 19.12], [5.955, 7.165, 23.208], [9.581, 1.421, 17.64], [9.716, 3.56, 14.903], [0.836, 5.385, 17.679], [5.892, 1.513, 17.716], [9.456, 5.726, 21.685], [2.452, 4.352, 23.158], [7.71, 3.061, 22.781], [7.601, 5.588, 17.606], [4.208, 8.313, 22.779], [5.989, 0.263, 19.432], [0.708, 6.842, 21.392], [4.205, 1.596, 21.388], [4.207, 6.844, 21.39], [2.454, 9.602, 23.142], [7.097, 8.305, 17.201], [7.661, 9.388, 19.088], [4.203, 7.953, 17.643], [9.946, 1.07, 15.634], [9.42, 2.92, 19.112], [9.262, 8.178, 19.048], [9.455, 7.164, 23.208], [2.456, 5.725, 21.685], [4.165, 0.269, 17.653], [0.723, 3.991, 19.08], [5.842, 0.571, 15.7], [2.566, 1.616, 15.632], [5.955, 5.728, 21.682], [2.463, 1.446, 17.725], [9.46, 1.911, 23.201], [0.777, 0.198, 17.68], [7.706, 8.316, 22.78], [5.921, 5.46, 19.555], [7.711, 4.32, 21.202], [0.71, 1.596, 21.383], [0.702, 9.568, 21.194], [5.976, 2.933, 19.25], [5.958, 9.608, 23.151], [2.507, 2.92, 19.2], [4.212, 9.569, 21.196], [9.461, 4.354, 23.159], [0.655, 9.311, 19.09], [2.456, 1.908, 23.208], [9.466, 5.421, 19.485], [0.748, 2.719, 17.367], [4.202, 4.318, 21.202], [4.206, 3.061, 22.783], [4.215, 5.442, 17.556], [5.957, 4.355, 23.153], [2.452, 6.81, 17.907], [5.866, 6.85, 18.014], [9.67, 6.593, 17.746], [2.464, 0.216, 19.552], [7.705, 6.845, 21.391], [9.458, 0.477, 21.675], [5.956, 1.914, 23.204], [0.706, 8.312, 22.779], [5.956, 0.479, 21.676], [2.459, 7.162, 23.211], [9.456, 9.606, 23.15], [7.708, 1.596, 21.388], [5.982, 8.177, 19.496], [2.536, 5.464, 19.552], [0.709, 3.06, 22.781], [0.706, 4.316, 21.2], [9.642, 0.166, 13.701], [4.093, 0.213, 14.385], [9.495, 6.068, 15.839], [3.547, 4.336, 15.709], [7.874, 7.944, 13.432], [2.431, 6.58, 15.8], [0.804, 2.398, 15.122], [3.664, 8.722, 14.812], [1.326, 8.236, 13.753], [8.112, 9.317, 14.643], [7.328, 4.131, 13.289], [1.046, 1.526, 13.339], [2.42, 8.225, 19.385], [7.921, 4.441, 15.6], [0.192, 5.146, 14.712], [7.076, 9.75, 16.016], [1.675, 4.068, 14.757], [0.73, 7.915, 17.56], [4.282, 2.838, 17.328], [7.782, 0.262, 17.484]]}, "notes_on_the_results": {"known_limit": "Where our DFT code holds a lanthanide's 4f shell in the core, it uses pslibrary's PAW files with an added f projector. That projector was set by agreement with VASP, so a repeat in VASP isn't wholly independent. "}, "run_times": ["melt and quench of 2 cells with the learned potential PET-MAD, 64 runs (164 atoms): 2,379 to 7,115 s each on 4 vCPUs (AMD EPYC, Intel Xeon).", "r²SCAN relaxation in our DFT code, 128 runs (164 atoms): 133 to 1,207 s each on 16 vCPUs (AMD EPYC, Intel Xeon).", "HSE06 single point in our DFT code, 4 runs (164 atoms): 446 to 975 s each on 16 vCPUs (AMD EPYC, Intel Xeon)."]}